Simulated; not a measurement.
{"formula": "Hf2TiPd4Sb4", "space_group": "Pm", "property": "orbital make-up of the electronic states", "method": {"name": "r²SCAN, with Löwdin's projections of the states", "program": "our DFT code", "known_error": "In our tests on 61 crystals, our DFT code and VASP agreed within 0.05 eV on a centre and 1 point on a share nine times in ten, but another choice of orbitals often changes a share by 10 to 60% of itself, and typically moves a centre by 0.1 eV, or by 0.3 for an early metal's d and 0.7 for a metal's p."}, "notes": ["Our DFT code projects the states on free atoms' orbitals, made orthogonal by Löwdin's method, and our own script averages over energy, so counts and shares are approximate.", "A shell's centre is the mean energy of the middle 80% of its filled states, over all its element's atoms, and its marks are the means around their 10% and 90% points. Its count includes its share of the bonds, so a formally empty shell has one too.", "Energies are from the Fermi level, and states are counted down to −12 eV, or −17 for Hf 5d, Ti 3d, Sb 5s and Sb 5p. A shell may have gaps between its marks, so its centre is a mean and needn't be a level. Weight in a distant band can pull a mark far out, and the centre too.", "Densities of states are of both spins, and are converged to about 5%, except beside narrow peaks and in dips. Those at the Fermi level are averaged over about 0.1 eV, so beside a steep edge they take in its tail.", "The rest of the states lies in shells that aren't named, such as most elements' outer s, or in no orbital, as between the atoms. Most metals' empty p shells aren't projected on, so their neighbours' counts and shares take in part of that weight.", "These states are calculated without spin–orbit coupling, which would split Hf 5d and Sb 5p."], "caution": "The crystal's structure or ground state is in some doubt; see the notes after the results.", "structure": {"cell": {"a": 6.775, "b": 4.131, "c": 7.939, "beta": 90.6}, "sites": [["Hf", "1a", 0, 0, 0], ["Hf", "1b", 0.0847, 0.5, 0.4005], ["Ti", "1a", 0.5147, 0, 0.9014], ["Pd", "1a", 0.3924, 0, 0.2693], ["Pd", "1a", 0.9275, 0, 0.6368], ["Pd", "1b", 0.1654, 0.5, 0.7638], ["Pd", "1b", 0.702, 0.5, 0.1294], ["Sb", "1a", 0.3345, 0, 0.594], ["Sb", "1a", 0.7892, 0, 0.3246], ["Sb", "1b", 0.2972, 0.5, 0.0767], ["Sb", "1b", 0.759, 0.5, 0.7965]], "relaxed_in": "r²SCAN", "starting_structure": "a calculated one from the Open Quantum Materials Database"}, "values": {"filled_shells": {"Hf 5d": {"electrons_per_atom": 3.0, "centre_eV": -2.73, "lower_mark_eV": -7.2, "upper_mark_eV": -0.6}, "Ti 3d": {"electrons_per_atom": 3.0, "centre_eV": -1.87, "lower_mark_eV": -5.3, "upper_mark_eV": -0.5}, "Pd 4d": {"electrons_per_atom": 9.3, "centre_eV": -3.72, "lower_mark_eV": -5.4, "upper_mark_eV": -1.9}, "Sb 5s": {"electrons_per_atom": 1.5, "centre_eV": -10.26, "lower_mark_eV": -11.3, "upper_mark_eV": -5.1}, "Sb 5p": {"electrons_per_atom": 3.6, "centre_eV": -3.75, "lower_mark_eV": -6.0, "upper_mark_eV": -1.0}}, "states_at_the_fermi_level_per_eV_per_atom": 0.17, "mean_states_per_eV_per_atom_in_ranges_from_the_fermi_level": {"−1.5 to 0 eV": 0.54, "−0.3 to 0 eV": 0.17, "0 to 0.3 eV": 0.3, "0 to 1.5 eV": 0.62}, "shares_at_the_fermi_level_percent": {"Ti 3d": 32, "Hf 5d": 25, "Sb 5p": 20, "Pd 4d": 17, "Sb 5s": 2, "the rest": 5}, "states_at_the_fermi_level_per_eV_per_atom_of_its_element": {"Hf 5d": 0.23, "Ti 3d": 0.59, "Pd 4d": 0.077, "Sb 5s": 0.008, "Sb 5p": 0.093}}, "ground_state": {"method": "r²SCAN", "program": "our DFT code", "energy_above_hull_meV_per_atom": 91, "magnetic_order": "antiferromagnetic", "kind_of_order_is_decided_in_this_method": false}, "notes_on_the_results": {"notes": ["Within 1.5 eV of the Fermi level the density of states, per eV and atom and averaged over about 0.1 eV, is highest (0.93) at +0.90 eV. Within 1.5 eV of the Fermi level it is lowest (0.15) at −0.10 eV.", "The remaining notes are on the crystal's structure and ground state.", "The magnetic order is undecided, since the lowest states are too close to rank with confidence. Only some starts reach its moments, and DFT often gives such a metal moments that the real one lacks, so this one's may not be real."]}, "run_times": {"this_property": ["Our DFT code, r²SCAN single point with density of states (22 atoms, 150 k-points, 720-point k-mesh for the density of states, spin-polarised): 7.9 min on 16 vCPUs (AMD EPYC)."]}}